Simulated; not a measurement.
{"formula": "Mg3AsN", "space_group": "R-3c", "property": "orbital make-up of the electronic states", "method": {"name": "r²SCAN, with Löwdin's projections of the states", "program": "our DFT code", "known_error": "In our tests on 61 crystals, our DFT code and VASP agreed within 0.05 eV on a centre and 1 point on a share nine times in ten, but another choice of orbitals often changes a share by 10 to 60% of itself, and typically moves a centre by 0.1 eV, or by 0.3 for an early metal's d and 0.7 for a metal's p."}, "notes": ["Our DFT code projects the states on free atoms' orbitals, made orthogonal by Löwdin's method, and our own script averages over energy, so counts and shares are approximate.", "A shell's centre is the mean energy of the middle 80% of its filled states, over all its element's atoms, and its marks are the means around their 10% and 90% points. Its count includes its share of the bonds, so a formally empty shell has one too.", "What a shell has below the lowest energy that is counted, as in the 2s bands of N, O and F, is left out, so its count can be short.", "Energies are from the valence-band top, and states are counted down to −12 eV, or −17 for As 4s. A shell may have gaps between its marks, so its centre is a mean and needn't be a level. Weight in a distant band can pull a mark far out, and the centre too.", "The shares of the highest filled and the lowest empty state are means over any states that are degenerate with them. Those within 0.3 eV can differ, since a flatter band nearby can outweigh that state.", "The remaining notes are on the crystal's structure and ground state.", "The gap in r²SCAN is typically 20 to 30% too narrow, by our tests."], "caution": "Some of these results are doubtful; see the notes after them.", "values": {"filled_shells": {"As 4s": {"electrons_per_atom": 1.8, "centre_eV": -10.39, "lower_mark_eV": -10.7, "upper_mark_eV": -7.3}, "As 4p": {"electrons_per_atom": 5.0, "centre_eV": -2.16, "lower_mark_eV": -4.8, "upper_mark_eV": -0.7}, "N 2p": {"electrons_per_atom": 5.1, "centre_eV": -2.97, "lower_mark_eV": -4.7, "upper_mark_eV": -1.0}}, "shares_within_0.3_eV_of_the_valence_band_top_percent": {"As 4p": 66, "N 2p": 30, "the rest": 4}, "shares_within_0.3_eV_of_the_conduction_band_bottom_percent": {"As 4p": 1, "As 4s": 1, "N 2p": 1, "the rest": 97}, "shares_of_the_highest_filled_state_percent": {"As 4p": 69, "N 2p": 30, "the rest": 2}, "shares_of_the_lowest_empty_state_percent": {"the rest": 100}}, "structure": {"cell": {"a": 5.955, "c": 14.539}, "sites": [["Mg", "18e", 0.4728, 0, 0.25], ["As", "6a", 0, 0, 0.25], ["N", "6b", 0, 0, 0]], "relaxed_in": "r²SCAN", "starting_structure": "a calculated one from the Alexandria database"}, "ground_state": {"method": "r²SCAN", "program": "our DFT code", "energy_above_hull_meV_per_atom": 0, "magnetic_order": "none"}, "notes_on_the_results": {"notes": ["The rest of the states lies in shells that aren't named, such as most elements' outer s, or in no orbital, as between the atoms. At the conduction-band bottom it is so large that the named shells are a poor description. Most metals' empty p shells aren't projected on, so their neighbours' counts and shares take in part of that weight."]}, "run_times": {"this_property": ["Our DFT code, r²SCAN single point with density of states (10 atoms, 5×5×5 k-mesh, 12×12×12 k-mesh for the density of states): 11 s on 16 vCPUs (AMD EPYC)."]}}